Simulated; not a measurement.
{"formula": "Li3Sm2DyTe6", "space_group": "C2/m", "property": "relaxed structure and formation energy", "method": {"name": "r²SCAN+rVV10", "program": "our DFT code"}, "notes": ["A learned potential took the relaxation's first steps, and DFT finished it. No distortion of lower symmetry was looked for, except any that an order of spins or orbitals brings, so the crystal may be unstable against one.", "The values with spin–orbit coupling rest on a further run, with no atom moved. All the others leave it out. In our tests on six compounds, our DFT code and VASP differed by 0.01 eV per atom on average in the coupling's effect on the formation energy.", "The hull is built from a list of measured and predicted phases of these elements, in the same method. Most of those were relaxed by a learned potential and then loosely by DFT, which in a few left the potential's cell as it was.", "A label such as Li1 counts that element's sites, in the structure's order.", "The formation energy is relative to bcc Li, rhombohedral Sm, hcp Dy (taken without spin, though weak 5d moments would lower that metal by about 20 meV per atom in r²SCAN with 4f frozen) and trigonal Te.", "Our list of phases has no other structure of this formula, so none was compared.", "Sm and Dy are calculated as trivalent, with their 4f electrons held in the core, so those moments and levels are left out. Their PAW files are pslibrary's, regenerated with an added f projector that was set by agreement with VASP.", "Holding 4f in the core leaves false steps in formation energy from one lanthanide to the next. The energy above the hull mostly cancels these steps. A frozen 4f shell overstates the lanthanides' contraction. In our r²SCAN tests against measured cells, insulators' volumes were typically 2% too large with Pr or Nd and 1 to 2% too small with Dy to Tm, against 0.5% too large with Y, La or Lu. Sm's empty 4f level may really lie below the conduction band, and narrow the gap.", "Without spin–orbit coupling, a narrow gap in r²SCAN+rVV10 of a compound of Sb, Te, Hg or Tl can be too wide as well as too narrow.", "With spin–orbit coupling a gap in r²SCAN+rVV10 is usually too narrow, so it needn't be nearer the real one than the gap without.", "Its values with spin–orbit coupling are our DFT code's without it, plus the changes that VASP finds in r²SCAN, since our DFT code can't add it with our PAW files that hold 4f electrons in the core."], "structure": {"cell": {"a": 7.558, "b": 13.092, "c": 7.467, "beta": 109.67}, "sites": [["Li", "2a", 0, 0, 0], ["Li", "4g", 0, 0.3328, 0], ["Sm", "4h", 0, 0.1667, 0.5], ["Dy", "2d", 0, 0.5, 0.5], ["Te", "4i", 0.2571, 0, 0.7572], ["Te", "8j", 0.2499, 0.1643, 0.242]], "relaxed_in": "r²SCAN+rVV10", "before_relaxation": {"source": "a calculated one from the Alexandria database", "space_group": "C2/m", "cell": {"a": 7.607, "b": 13.177, "c": 7.515, "beta": 109.73}, "sites": [["Li", "2a", 0, 0, 0], ["Li", "4g", 0, 0.3324, 0], ["Sm", "4h", 0, 0.1665, 0.5], ["Dy", "2d", 0, 0.5, 0.5], ["Te", "4i", 0.2576, 0, 0.7579], ["Te", "8j", 0.2496, 0.1643, 0.2415]]}}, "values": {"formation_energy_eV_per_atom": -1.529, "energy_above_hull_meV_per_atom": 1, "band_gap_eV": 1.11, "gap_is_direct": false, "least_direct_gap_eV": 1.77, "density_g_per_cm3": 5.97, "volume_Å3_per_atom": 28.99, "magnetic_order_without_4f_moments": "none", "formation_energy_with_spin_orbit_eV_per_atom": -1.515, "band_gap_with_spin_orbit_eV": 0.84, "least_direct_gap_with_spin_orbit_eV": 1.67, "dimensions_of_bonding": 3, "is_polar": false, "nearest_neighbours_Å": {"Li–Te": 3.02, "Dy–Te": 3.07, "Sm–Te": 3.12}, "neighbours": {"Li1": "6 Te (4 at 3.03 and 2 at 3.07 Å) [LiTe₆ octahedron]", "Li2": "6 Te (2 at 3.02, 2 at 3.03 and 2 at 3.07 Å) [LiTe₆ octahedron]", "Sm": "6 Te at 3.12 Å [SmTe₆ octahedron]", "Dy": "6 Te (2 at 3.07 and 4 at 3.08 Å) [DyTe₆ octahedron]", "Te1": "3 Li (2 at 3.03 and 1 at 3.07 Å), 1 Dy at 3.07 Å and 2 Sm at 3.12 Å", "Te2": "3 Li (1 at 3.02, 1 at 3.03 and 1 at 3.07 Å), 1 Dy at 3.08 Å and 2 Sm at 3.12 Å"}, "lowest_mixture_of_other_formulas": [{"formula": "LiSmTe2", "space_group": "R-3m", "share_of_atoms": 0.667, "formation_energy_eV_per_atom": -1.532, "structure_is_by_analogy": true}, {"formula": "LiDyTe2", "space_group": "R-3m", "share_of_atoms": 0.333, "formation_energy_eV_per_atom": -1.525, "structure_is_by_analogy": true}], "energy_above_that_mixture_meV_per_atom": 1}, "notes_on_the_results": {"notes": ["Through its 6 Te, each Li shares edges with 6 Li, 4 Sm and 2 Dy, and corners with 4 Sm and 2 Dy. Through its 6 Te, Sm shares edges with 6 Li, 3 Sm and 3 Dy, and corners with 6 Li. Through its 6 Te, Dy shares edges with 6 Li and 6 Sm, and corners with 6 Li.", "No moments survive from a start with parallel spins.", "The band gap is indirect, from Γ to the zone-boundary point k = (0.5, 0.5, −0.5). The least direct gap lies at the zone-boundary point k = (0.5, 0.5, −0.5). Here k is in the reciprocal axes of the conventional cell.", "In VASP's r²SCAN, the gap with spin–orbit coupling is 0.87 eV, against 1.14 eV without it. Its band edges weren't searched for again with spin–orbit coupling, so its gap with that may be too wide."], "on_the_method": {"known_error": "On compounds with a large volume per atom in our tests, it missed measured formation enthalpies by 0.06 eV per atom and volumes by 1.7% on average. Its competing phases and elements may have used any of our builds. Put on one zero, their energies agreed within 0.13 meV per atom in nine of ten, but about one magnetic run in fifty ended in another state."}}, "run_times": {"relaxation_and_ground_state": ["The learned potential PET-OMat, first guess at the structure, which DFT may not use (12 atoms): 8 s on 4 vCPUs (AMD EPYC).", "Our DFT code, r²SCAN+rVV10 single point (12 atoms, 3×3×3 k-mesh, spin-polarised): 33 s on 4 vCPUs (Intel Xeon).", "Our DFT code, r²SCAN+rVV10 single point (12 atoms, 5×5×5 k-mesh): 8 s on 16 vCPUs (Intel Xeon).", "Our DFT code, r²SCAN+rVV10 relaxation (12 atoms, 3×3×3 k-mesh, 5 steps): 6 s on 16 vCPUs (AMD EPYC).", "Our DFT code, r²SCAN+rVV10 single point with band energies, 2 runs (12 atoms, 3×3×3 k-mesh): 4 s (bands at 28 k-points) and 8 s (bands at 77 k-points) on 16 vCPUs (AMD EPYC).", "Our DFT code, r²SCAN+rVV10 single point with band energies (12 atoms, 3×3×3 k-mesh, bands at 10 k-points): 5 s on 4 vCPUs (AMD EPYC)."]}}